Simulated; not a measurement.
{"formula": "La5Ru3Zn2", "space_group": "I2_13", "property": "electric field gradients and quadrupole couplings", "method": {"name": "r²SCAN", "program": "dft", "known_error": "In our tests on 74 crystals, 83 quadrupole couplings of various elements lay typically 10% from the measured ones, and within 25% four times in five, though small ones can be far off."}, "notes": ["The gradients are for atoms at rest. Vzz is the tensor's principal value of largest size. A coupling is the size of eQVzz/h, for the isotope's tabulated quadrupole moment Q (Stone, IAEA, INDC(NDS)-0833, 2021). A site's number counts its element's sites in the structure's order."], "caution": "Some of these results are doubtful; see the notes after them.", "structure": {"cell": {"a": 9.857}, "sites": [["La", "8a", 0.1091, 0.1091, 0.1091], ["La", "12b", 0.4398, 0, 0.25], ["Ru", "12b", 0.8743, 0, 0.25], ["Zn", "8a", 0.2922, 0.2922, 0.2922]], "relaxed_in": "r²SCAN", "starting_structure": "a guess, made by putting other elements into another crystal's structure, and relaxing or resizing it with learned potentials"}, "values": {"sites": {"La1": {"Vzz_1e21_V_per_m2": -5.98, "asymmetry": 0.0, "Vzz_axis": "along ⟨111⟩ (towards a neighbouring Zn)", "isotope": "139La", "quadrupole_coupling_size_MHz": 29.8, "highest_NQR_line_MHz": 6.38}, "La2": {"Vzz_1e21_V_per_m2": 9.15, "asymmetry": 0.67, "Vzz_axis": "at 38° to its shortest bond (to Ru)", "isotope": "139La", "quadrupole_coupling_size_MHz": 45.6, "highest_NQR_line_MHz": 9.31}, "Ru": {"Vzz_1e21_V_per_m2": -16.2, "asymmetry": 0.6, "isotope": "101Ru", "quadrupole_coupling_size_MHz": 180, "highest_NQR_line_MHz": 50.8}, "Zn": {"Vzz_1e21_V_per_m2": 8.1, "asymmetry": 0.0, "isotope": "67Zn", "quadrupole_coupling_size_MHz": 23.9, "highest_NQR_line_MHz": 7.17}}}, "ground_state": {"method": "r²SCAN", "program": "dft", "energy_above_hull_meV_per_atom": 0, "magnetic_order": "none"}, "notes_on_the_results": {"notes": ["At Ru and Zn, a coarser mesh of k-points may change the gradient by up to a quarter, or by 0.04 × 10²¹ V/m² where it is small."]}, "run_times": {"this_property": ["r²SCAN single point with electric field gradients, 2 runs (20 atoms): 17 s (6×6×6 k-mesh) and 32 s (8×8×8 k-mesh) on 16 vCPUs (AMD EPYC)."]}}